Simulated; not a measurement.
{"formula": "SrB2S4", "space_group": "Cccm", "property": "band gap", "method": {"name": "HSE06, without phonons or spin–orbit coupling, but for the values that name the coupling", "program": "dft", "known_error": "In our tests on 150 semiconductors to which it gave 1 to 4 eV, HSE06 missed the measured gap by 0.3 eV on average, and was up to about 1 eV too narrow in ionic ones."}, "notes": ["Coordinates of k are in the reciprocal axes of the conventional cell."], "structure": {"cell": {"a": 5.201, "b": 10.26, "c": 10.288}, "sites": [["Sr", "4a", 0, 0, 0.25], ["B", "8l", 0.0002, 0.2534, 0], ["S", "8k", 0.25, 0.25, 0.1395], ["S", "8l", 0.2457, 0.8897, 0]], "relaxed_in": "r²SCAN", "starting_structure": "a calculated one from the Alexandria database"}, "values": {"band_gap_eV": 3.46, "gap_type": "indirect, but nearly direct", "valence_top_at": "Γ", "conduction_bottom_at": "zone-boundary point k = (0, 1, 0)", "least_direct_gap_eV": 3.49, "least_direct_gap_at": "zone-boundary point k = (0, 1, 0)", "band_gap_with_spin_orbit_eV": 3.46}, "ground_state": {"method": "r²SCAN", "program": "dft", "energy_above_hull_meV_per_atom": 0, "band_gap_eV": 2.72, "magnetic_order": "none"}, "notes_on_the_results": {"notes": ["Spin–orbit coupling doesn't change the gap in r²SCAN on this structure, and so is taken not to change HSE06's."]}, "run_times": {"this_property": ["HSE06 single point with band energies (14 atoms, 75 k-points, bands at 4 k-points): 16 s on 16 vCPUs (AMD EPYC).", "r²SCAN+SOC single point with band energies (14 atoms, 48 k-points, with a search for the band edges over many further k-points): 12 s on 16 vCPUs (AMD EPYC).", "Together these used 7.5 vCPU-minutes.", "Of these, the runs added for a study of the band edges with spin–orbit coupling (methods run: r²SCAN+SOC) used 3.2 vCPU-minutes.", "A calculation may also rest on runs that weren't added for it."]}}